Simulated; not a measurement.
{"material": "amorphous Ge₃₈As₂₉Se₃₃", "nominal_atomic_percent": {"As": 29.0, "Ge": 38.0, "Se": 33.0}, "how_its_cells_were_made": "A learned potential (a NEP) cooled 6 melts of about 100 atoms (starting temperature 1200 K) at 0.7 K/ps, under 0.3 GPa, and another, PET-MAD, annealed them. VASP, in r²SCAN+rVV10 without spin, then relaxed each glass's atoms and volume at 0 K. The melts were cooled under a load, which was chosen to bring six trial glasses near their measured densities. So fast a quench leaves more disorder than a real glass has, and the composition may really crystallise or unmix.", "cell": "Number 6 of 6. One cell's values scatter about the glass's.", "atoms_in_the_cell": {"As": 30, "Ge": 39, "Se": 34}, "structure": {"method": "A learned potential's quench, last relaxed in r²SCAN+rVV10 by our DFT code.", "cubic_cell_side_angstrom": 13.904, "positions_angstrom": {"As": [[1.81, 7.05, 7.54], [11.65, 3.63, 0.94], [12.57, 10.94, 1.36], [5.73, 3.87, 5.39], [10.73, 3.33, 10.82], [7.24, 9.54, 4.79], [3.77, 4.67, 6.75], [6.14, 7.44, 4.07], [13.78, 3.0, 2.06], [2.28, 11.63, 1.97], [13.22, 8.75, 5.64], [0.8, 5.38, 8.95], [8.32, 6.38, 10.22], [9.85, 5.91, 13.81], [9.9, 6.81, 4.84], [5.17, 6.62, 7.49], [7.98, 5.18, 1.36], [1.64, 8.0, 12.1], [9.14, 8.95, 1.6], [7.01, 5.96, 5.9], [11.17, 4.79, 4.18], [9.01, 8.24, 13.05], [0.31, 6.52, 5.59], [4.46, 5.68, 11.15], [6.63, 3.21, 8.62], [10.73, 10.33, 2.93], [3.37, 3.06, 0.07], [0.21, 11.7, 3.32], [0.06, 11.02, 9.86], [0.34, 0.9, 0.78]], "Ge": [[8.92, 4.64, 11.92], [5.98, 13.57, 7.79], [9.44, 1.4, 9.9], [2.47, 10.89, 7.25], [11.66, 8.23, 3.84], [4.28, 2.82, 8.3], [1.73, 10.25, 13.46], [10.14, 10.08, 9.77], [10.04, 2.14, 2.18], [12.11, 13.4, 1.19], [0.15, 0.33, 7.89], [1.47, 8.76, 9.62], [4.26, 2.77, 2.31], [3.57, 11.43, 4.09], [7.07, 1.7, 10.51], [8.33, 6.99, 2.97], [11.22, 6.52, 8.28], [12.26, 5.23, 6.43], [4.06, 8.07, 11.78], [13.59, 3.52, 7.65], [0.82, 9.32, 3.8], [7.76, 10.5, 12.29], [5.24, 4.42, 13.13], [5.73, 13.27, 1.68], [7.21, 3.03, 12.59], [11.65, 2.21, 12.81], [5.37, 9.94, 12.94], [2.95, 13.9, 1.14], [0.66, 8.2, 1.53], [7.98, 1.59, 0.59], [5.84, 11.56, 5.22], [7.27, 10.25, 2.46], [7.55, 13.5, 5.58], [1.01, 5.58, 12.57], [13.0, 7.02, 10.02], [6.19, 5.47, 9.41], [2.3, 4.57, 10.71], [10.43, 13.28, 7.67], [1.54, 4.56, 0.83]], "Se": [[6.13, 6.35, 0.31], [3.66, 11.49, 12.39], [9.27, 3.27, 4.19], [5.18, 9.71, 1.47], [7.92, 12.5, 2.69], [9.6, 1.59, 7.49], [1.69, 12.78, 9.15], [9.13, 11.76, 6.42], [5.05, 11.24, 7.49], [3.97, 8.98, 9.6], [12.64, 5.63, 12.02], [12.55, 6.92, 2.08], [2.99, 2.35, 10.28], [5.71, 13.7, 10.23], [4.68, 4.79, 3.42], [3.02, 9.19, 4.82], [0.04, 1.61, 12.44], [12.57, 12.8, 6.73], [0.96, 2.0, 6.34], [2.04, 12.57, 5.54], [10.96, 8.92, 11.95], [12.96, 1.91, 9.31], [6.86, 13.64, 13.44], [4.06, 0.91, 6.95], [2.37, 6.44, 2.0], [9.32, 5.06, 8.47], [10.61, 0.09, 13.31], [13.79, 11.36, 12.17], [2.87, 1.17, 3.33], [10.42, 13.08, 10.05], [7.66, 9.9, 10.01], [10.29, 8.61, 7.69], [6.4, 1.67, 2.54], [11.22, 0.37, 3.23]]}}, "density": {"method": "The volume that VASP's r²SCAN+rVV10 gave after the learned potential's quench.", "known_error": "It was about 4% under the measured density in 32 chalcogenide glasses and films.", "g_per_cm3": 4.8}, "thermal_conductivity": {"method": "Calculated by the harmonic theory of Allen and Feldman, in r²SCAN+rVV10 without spin, by our plane-wave PAW DFT code. That relaxed the cell's atoms again at its volume, to 0.003 eV/Å, and found its force constants by perturbation theory, at 300 eV and Γ. They were interpolated to 4×4×4 wavevectors, with the long-ranged forces of the Born charges. A mode's diffusivity sums its couplings to the others by the heat flux, and we gave that sum's delta function a Gaussian's standard deviation of 0.43 meV, which is four spacings of the lower half of the modes. The modes have Bose–Einstein statistics, and the structure is frozen at every temperature. Anharmonicity, the long free paths of sound waves, any electrons' heat and a film's interfaces are left out.", "known_error": "It usually reads low, and it failed its check on changes. For about 35 chalcogenide glasses and films at room temperature, it gave a median of about 0.75 of the measured value, and 0.6 to 1.15 for eight in ten. Most bulk selenides read about 0.7, as did Ge₂Sb₂Te₅, the best-measured film, while one laboratory's films and two Te-rich glasses mostly read high. It followed the changes among bulk Ge–Ga–Se glasses, but among like tellurides it did worse than assuming none. Other temperatures are unchecked, and many such glasses soften or crystallise below 600 K.", "at_300_k_w_per_m_k": 0.209, "along_x_y_and_z_at_300_k_w_per_m_k": [0.22, 0.2, 0.207], "by_temperature_w_per_m_k": {"100 K": 0.182, "150 K": 0.198, "200 K": 0.204, "250 K": 0.207, "300 K": 0.209, "400 K": 0.211, "500 K": 0.212, "600 K": 0.213}}, "dielectric_response": {"method": "Perturbation theory in r²SCAN+rVV10 by our DFT code, on one shifted k-point, with the ions' part from the harmonic modes at Γ. One soft mode can dominate that part in a cell.", "known_error": "These weren't checked against measurements, and defect levels in a quenched cell's gap can inflate them. In 99 chalcogenide cells the electronic constant was a median 6% above that of a method in VASP, and the static one 9%. In this cell, the program warned that the k-points may be too few for this response.", "electronic_dielectric_constant": 15.0, "static_dielectric_constant": 24.6, "mean_born_charges_e": {"As": -0.22, "Ge": 1.76, "Se": -1.82}}, "run_times": ["r²SCAN+rVV10 relaxation, perturbation theory with a field and Allen–Feldman sums in our DFT code (103 atoms): 1,013 s on 16 vCPUs (AMD EPYC)."]}